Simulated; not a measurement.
{"material": "amorphous La₈₉Mg₁₁ oxide", "family": "amorphous high-κ oxides", "design": {"base": "La", "second": "Mg", "second_percent": 11, "third": null, "third_percent": 0, "fourth": null, "fourth_percent": 0, "nitrogen": 0}, "nominal_atomic_percent": {"La": 36.4, "Mg": 4.5, "O": 59.1}, "method": "One cell of this glass, which learned potentials quenched from the melt and DFT then relaxed. One cell's values scatter about the glass's. Springs kept the hot anions from pairing. So fast a quench leaves more disorder than a real glass has, and the composition may really crystallise or unmix. VASP then calculated the cells in r²SCAN+rVV10 at one k-point, without spin. A cell counts as relaxed if no force is over 0.15 eV/Å. A learned potential proposes how the ions follow a strain or a field, and directions in which it slides are pinned. That can leave one cell's modulus a fifth too high. The moduli are Voigt's averages, an upper bound. Neighbours are counted within 1.32 times the cation's usual distance to its three nearest anions, and their means are over the cations. The mean bond length averages each kind of bond's median. The formation energy is from the elements' crystals and molecules, whose runs had their own cutoff and k-meshes, with no correction. The electrons' responses are plain r²SCAN's. The spectrum is of independent electrons on a finer mesh, with the empty bands raised by HSE06's shift. Tauc's line is fitted where α is 30,000 to 200,000 per cm, and no gap is given where it ends well below the cells' lowest transitions. The index is at 633 nm, from ε∞ in a finite field, with that spectrum's dispersion.", "check_against_measurements": {"summary": "Against measurements on dense films and bulk glasses of oxides and oxynitrides, this method's mean error, and its root-mean-square error in a change, were: density 1% low and 5% (45 cases); Young's modulus 18% low and 21% (29 cases); index 1% high and 3% (34 cases); dielectric constant κ 3% low and 37% (76 cases); Tauc gap 13% low and 23% (31 cases, and 1 with no value). Over amorphous materials of all sorts, they were 1% high and 2% for 50 bond lengths, and 1% high and 13% for 53 coordination numbers. No formation energy or thermal conductivity was compared.", "properties": {"density": {"bar": "met", "least_change_taken_as_resolved": "12%"}, "Young's modulus": {"bar": "missed, with an error in a change of 21% (23% among films), against a bar of 11% and 64% for predicting no change", "least_change_taken_as_resolved": "26%"}, "refractive index": {"bar": "missed, with an error in a change of 4.1% among films, against a bar of 3.5% and 19% for predicting no change", "least_change_taken_as_resolved": "7%"}, "dielectric constant κ": {"bar": "missed, with an error in a change of 37% (45% among films), against a bar of 15% and 90% for predicting no change", "least_change_taken_as_resolved": "57%"}, "Tauc gap": {"bar": "missed, with an error in a change of 23%, against a bar of 9% and 39% for predicting no change", "least_change_taken_as_resolved": "26%"}, "mean bond length": {"bar": "missed, with an error in a change of 2.7% among films, against a bar of 2% and 22% for predicting no change", "least_change_taken_as_resolved": "4%"}, "mean coordination number": {"bar": "missed, with an error in a change of 13% (15% among films), against a bar of 10% and 69% for predicting no change", "least_change_taken_as_resolved": "17%"}}}, "known_limit": "In the comparison with measurements, five of nine films with much La or Zr had a calculated κ of 1.6 to 1.8 times the measured one, though two of LaLuO₃ had a third too little. So a rise in κ that comes from adding either may not be real.", "atoms_in_the_cell": {"La": 36, "Mg": 4, "O": 58}, "density_g_per_cm3": 6.153, "youngs_modulus_gpa": 76.859, "mean_coordination": 6.225, "mean_bond_length_angstrom": 2.428, "formation_energy_ev_per_atom": -3.548, "static_dielectric_constant": 25.861, "refractive_index": 2.09, "tauc_gap_ev": 4.412, "bulk_modulus_gpa": 76.366, "shear_modulus_gpa": 28.846, "electronic_dielectric_constant": 4.222, "hse06_gap_between_levels_at_gamma_ev": 4.178, "failures": [], "structure_from_the_learned_potential": {"cubic_cell_side_angstrom": 11.766, "positions_angstrom": {"La": [[10.624, 10.671, 9.609], [5.526, 10.884, 6.045], [10.022, 4.088, 8.365], [11.761, 7.191, 9.925], [6.342, 11.411, 0.237], [11.37, 6.569, 4.463], [7.762, 1.486, 7.757], [2.232, 0.467, 4.625], [10.618, 2.499, 4.704], [8.74, 4.957, 2.776], [8.479, 5.927, 11.446], [3.121, 1.453, 1.234], [1.75, 5.187, 7.131], [9.197, 7.114, 7.041], [3.512, 7.811, 4.227], [6.42, 4.72, 5.464], [0.096, 9.788, 3.436], [1.269, 9.524, 7.031], [5.533, 7.93, 0.346], [4.063, 2.25, 7.081], [8.858, 2.133, 0.332], [6.303, 4.824, 8.987], [0.768, 1.41, 7.836], [9.341, 9.205, 0.896], [0.179, 3.774, 1.359], [3.699, 11.252, 9.213], [6.632, 1.616, 3.567], [2.912, 4.074, 4.046], [3.852, 7.508, 9.092], [9.496, 10.628, 6.012], [7.339, 8.235, 3.762], [1.782, 10.022, 0.164], [2.321, 3.755, 10.346], [7.459, 9.34, 9.217], [2.182, 6.718, 1.185], [5.356, 4.632, 1.496]], "Mg": [[5.868, 7.916, 6.744], [0.243, 0.816, 1.791], [9.59, 11.746, 2.747], [4.734, 10.232, 2.53]], "O": [[3.629, 8.729, 1.894], [10.408, 1.908, 2.201], [11.102, 5.648, 6.721], [11.412, 11.129, 7.422], [1.82, 11.386, 2.255], [6.136, 3.17, 7.275], [7.523, 8.957, 6.392], [6.742, 6.464, 2.16], [7.298, 3.322, 1.482], [8.159, 3.103, 9.727], [5.98, 5.702, 11.183], [2.037, 9.796, 4.833], [11.377, 8.958, 11.278], [8.457, 10.904, 10.977], [1.841, 6.075, 4.998], [0.874, 5.461, 11.433], [9.776, 6.078, 9.556], [5.596, 0.403, 8.073], [8.281, 3.299, 4.428], [10.965, 10.948, 1.469], [1.679, 7.351, 8.167], [0.821, 7.719, 2.699], [3.651, 5.929, 2.74], [11.073, 4.502, 3.449], [4.456, 0.987, 5.045], [3.639, 11.511, 11.513], [3.871, 4.334, 6.064], [7.531, 0.345, 5.52], [1.597, 2.274, 2.993], [3.191, 3.829, 0.796], [8.021, 5.158, 7.343], [4.33, 9.087, 7.34], [2.816, 7.96, 11.096], [10.15, 2.117, 7.048], [10.117, 8.713, 8.644], [8.776, 6.525, 4.65], [7.927, 0.543, 1.846], [9.501, 6.954, 1.478], [5.588, 6.872, 5.178], [0.926, 1.864, 0.198], [7.787, 8.104, 11.165], [8.664, 11.171, 8.19], [6.455, 9.607, 1.588], [2.898, 1.823, 9.12], [3.678, 5.109, 8.946], [6.216, 7.148, 8.487], [11.103, 8.752, 5.6], [0.601, 3.729, 8.719], [2.502, 11.718, 6.992], [9.829, 4.161, 0.595], [9.2, 9.797, 3.366], [5.052, 0.381, 2.138], [5.262, 9.503, 4.224], [5.479, 9.658, 10.384], [1.508, 2.514, 5.934], [1.441, 10.484, 9.595], [10.916, 0.165, 4.366], [5.251, 3.567, 3.627]]}}, "structure_relaxed_by_dft": {"cubic_cell_side_angstrom": 11.759, "positions_angstrom": {"La": [[10.621, 10.649, 9.599], [5.52, 10.888, 6.031], [10.037, 4.081, 8.392], [0.002, 7.191, 9.897], [6.348, 11.421, 0.241], [11.356, 6.572, 4.498], [7.773, 1.492, 7.725], [2.219, 0.447, 4.63], [10.642, 2.513, 4.715], [8.735, 4.938, 2.77], [8.481, 5.971, 11.463], [3.112, 1.438, 1.253], [1.763, 5.162, 7.123], [9.164, 7.095, 7.071], [3.492, 7.81, 4.189], [6.433, 4.725, 5.465], [0.091, 9.774, 3.416], [1.25, 9.494, 7.027], [5.515, 7.946, 0.347], [4.076, 2.255, 7.089], [8.851, 2.124, 0.319], [6.332, 4.803, 9.0], [0.769, 1.402, 7.832], [9.313, 9.253, 0.911], [0.167, 3.766, 1.355], [3.692, 11.235, 9.202], [6.624, 1.63, 3.547], [2.918, 4.069, 4.038], [3.869, 7.472, 9.091], [9.501, 10.623, 6.006], [7.346, 8.224, 3.749], [1.786, 10.006, 0.171], [2.318, 3.733, 10.355], [7.407, 9.368, 9.196], [2.139, 6.707, 1.163], [5.353, 4.649, 1.498]], "Mg": [[5.861, 7.924, 6.721], [0.24, 0.828, 1.828], [9.588, 0.002, 2.76], [4.738, 10.237, 2.529]], "O": [[3.62, 8.749, 1.877], [10.382, 1.921, 2.228], [11.089, 5.634, 6.746], [11.417, 11.138, 7.404], [1.821, 11.368, 2.255], [6.139, 3.174, 7.277], [7.518, 8.967, 6.392], [6.738, 6.452, 2.171], [7.257, 3.297, 1.454], [8.155, 3.064, 9.719], [5.943, 5.723, 11.171], [2.045, 9.777, 4.824], [11.373, 8.933, 11.288], [8.443, 10.916, 10.961], [1.837, 6.063, 4.993], [0.865, 5.445, 11.401], [9.738, 6.096, 9.545], [5.606, 0.388, 8.068], [8.273, 3.3, 4.417], [10.951, 10.967, 1.467], [1.711, 7.338, 8.149], [0.839, 7.706, 2.723], [3.63, 5.932, 2.701], [11.074, 4.518, 3.445], [4.442, 1.016, 5.037], [3.606, 11.504, 11.51], [3.859, 4.335, 6.054], [7.54, 0.354, 5.495], [1.554, 2.254, 3.008], [3.185, 3.804, 0.814], [8.045, 5.112, 7.354], [4.359, 9.096, 7.369], [2.822, 7.937, 11.084], [10.153, 2.115, 7.059], [10.206, 8.71, 8.591], [8.75, 6.504, 4.663], [7.927, 0.524, 1.84], [9.467, 7.001, 1.519], [5.579, 6.862, 5.168], [0.897, 1.858, 0.203], [7.783, 8.125, 11.133], [8.659, 11.166, 8.187], [6.469, 9.606, 1.589], [2.916, 1.821, 9.131], [3.686, 5.069, 8.943], [6.245, 7.118, 8.443], [11.1, 8.747, 5.587], [0.61, 3.711, 8.719], [2.524, 11.713, 6.989], [9.821, 4.165, 0.582], [9.201, 9.81, 3.39], [5.045, 0.391, 2.14], [5.255, 9.502, 4.224], [5.447, 9.645, 10.379], [1.481, 2.53, 5.939], [1.446, 10.436, 9.573], [10.975, 0.18, 4.355], [5.247, 3.583, 3.618]]}}, "run_times": ["melt and quench on the learned potential PET-MAD-S 1.6 (with VASP's single points, to correct its pressure), 6 runs (98 to 100 atoms): 7,832 to 8,561 s each on 4 vCPUs (AMD EPYC).", "r²SCAN+rVV10 relaxation in VASP, 6 runs (98 to 100 atoms): 824 to 1,807 s each on 16 vCPUs (AMD EPYC, Intel Xeon).", "r²SCAN response to a field in VASP, 4 runs (98 to 100 atoms): 1,820 to 6,461 s each on 16 vCPUs (AMD EPYC, Intel Xeon).", "r²SCAN+rVV10 force constants in VASP, 4 runs (98 to 100 atoms): 1,867 to 3,604 s each on 16 vCPUs (AMD EPYC, Intel Xeon).", "r²SCAN+rVV10 elastic constants in VASP, 6 runs (98 to 100 atoms): 1,838 to 5,364 s each on 16 vCPUs (AMD EPYC, Intel Xeon).", "HSE06 levels in VASP, 4 runs (98 to 100 atoms): 475 to 645 s each on 16 vCPUs (AMD EPYC, Intel Xeon).", "r²SCAN optical spectrum in VASP, 4 runs (98 to 100 atoms): 1,437 to 2,935 s each on 16 vCPUs (AMD EPYC)."]}